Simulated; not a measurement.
{"formula": "MgZn6Ga6", "space_group": "P6/mmm", "property": "relaxed structure and formation energy", "method": {"name": "r²SCAN", "program": "dft", "known_error": "On alloys and other crystals with few anions or none in our tests, it missed measured formation enthalpies by 0.05 eV per atom and volumes by 1.5% on average. Its competing phases and elements may have used any of our builds. Put on one zero, their energies agreed within 0.13 meV per atom in nine of ten, but about one magnetic run in fifty ended in another state."}, "notes": ["A learned potential took the relaxation's first steps, and DFT finished it. No distortion of lower symmetry was looked for, except any that an order of spins or orbitals brings, so the crystal may be unstable against one.", "The hull is built from a list of measured and predicted phases of these elements, in the same method. Most of those were relaxed by a learned potential and then loosely by DFT, which in a few left the potential's cell as it was.", "The states at the Fermi level are averaged over about 0.1 eV.", "A label such as Ga1 counts that element's sites, in the structure's order.", "The formation energy is relative to hcp Mg, hcp Zn and α-Ga.", "Our list of phases has no other structure of this formula, so none was compared."], "values": {"formation_energy_eV_per_atom": 0.056, "energy_above_hull_meV_per_atom": 98, "cohesive_energy_eV_per_atom": 2.06, "band_gap_eV": 0.0, "states_at_fermi_level_per_eV_per_atom": 0.3, "unenhanced_sommerfeld_coefficient_mJ_per_K2_per_mol_of_atoms": 0.7, "density_g_per_cm3": 6.44, "volume_Å3_per_atom": 16.57, "magnetic_order": "none", "dimensions_of_bonding": 3, "is_polar": false, "nearest_neighbours_Å": {"Zn–Zn": 2.58, "Ga–Ga": 2.64, "Zn–Ga": 2.74, "Mg–Ga": 2.98}, "neighbours": {"Mg": "8 Ga (6 at 2.98 and 2 at 3.36 Å) and 12 Zn at 3.46 Å", "Zn": "4 Zn at 2.58 Å, 6 Ga (2 at 2.74, 2 at 2.78 and 2 at 2.80 Å) and 2 Mg at 3.46 Å [distorted icosahedron]", "Ga1": "6 Zn at 2.74 Å, 3 Ga at 2.98 Å and 3 Mg at 2.98 Å", "Ga2": "6 Zn at 2.80 Å and 9 Ga (3 at 2.98 and 6 at 3.26 Å)", "Ga3": "7 Ga (1 at 2.64 and 6 at 3.26 Å), 6 Zn at 2.78 Å and 1 Mg at 3.36 Å"}, "lowest_mixture_of_other_formulas": [{"formula": "Mg2Zn11", "space_group": "Pm-3", "share_of_atoms": 0.5, "formation_energy_eV_per_atom": -0.084, "structure_is_from": "the Materials Project"}, {"formula": "Ga", "share_of_atoms": 0.462}, {"formula": "Zn", "share_of_atoms": 0.038}], "energy_above_that_mixture_meV_per_atom": 98}, "structure": {"cell": {"a": 5.157, "c": 9.354}, "sites": [["Mg", "1a", 0, 0, 0], ["Zn", "6i", 0.5, 0, 0.2464], ["Ga", "2c", "1/3", "2/3", 0], ["Ga", "2d", "1/3", "2/3", 0.5], ["Ga", "2e", 0, 0, 0.3589]], "relaxed_in": "r²SCAN", "before_relaxation": {"source": "a calculated one from the Alexandria database", "space_group": "P6/mmm", "cell": {"a": 5.289, "c": 9.322}, "sites": [["Mg", "1a", 0, 0, 0], ["Zn", "6i", 0.5, 0, 0.2425], ["Ga", "2c", "1/3", "2/3", 0], ["Ga", "2d", "1/3", "2/3", 0.5], ["Ga", "2e", 0, 0, 0.3556]]}}, "notes_on_the_results": {"notes": ["No lower state came from starting with parallel spins."]}, "run_times": {"relaxation_and_ground_state": ["The learned potential PET-MAD, first guess at the structure, which DFT may not use (13 atoms): 18 s on 4 vCPUs (AMD EPYC).", "r²SCAN single point, 5 runs (13 atoms): from 12 s (196 k-points, light settings) to 24 s (196 k-points, spin-polarised, light settings) on 4 vCPUs (Intel Xeon), summing to 1.7 min.", "r²SCAN relaxation, 2 runs (13 atoms, 6 steps): 7 s (256 k-points) and 10 s (500 k-points) on 16 vCPUs (AMD EPYC).", "r²SCAN single point with band energies (13 atoms, 320 k-points, bands at 108 k-points): 16 s on 16 vCPUs (Intel Xeon).", "Together these used 17 vCPU-minutes."]}}